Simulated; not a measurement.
{"formula": "Ag3SiS4", "space_group": "Pmn2_1", "property": "electric field gradients and quadrupole couplings", "method": {"name": "r²SCAN", "program": "dft", "known_error": "In our tests on 74 crystals, 83 quadrupole couplings of various elements lay typically 10% from the measured ones, and within 25% four times in five, though small ones can be far off."}, "notes": ["The gradients are for atoms at rest. Vzz is the tensor's principal value of largest size. A coupling is the size of eQVzz/h, for the isotope's tabulated quadrupole moment Q (Stone, IAEA, INDC(NDS)-0833, 2021). A site's number counts its element's sites in the structure's order."], "caution": "Some of these results are doubtful; see the notes after them.", "structure": {"cell": {"a": 7.649, "b": 6.711, "c": 6.722}, "sites": [["Ag", "2a", 0, 0.1237, 0], ["Ag", "4b", 0.2547, 0.3211, 0.4964], ["Si", "2a", 0, 0.8209, 0.5249], ["S", "2a", 0, 0.1216, 0.629], ["S", "2a", 0, 0.8122, 0.2098], ["S", "4b", 0.2321, 0.6776, 0.6266]], "relaxed_in": "r²SCAN", "starting_structure": "a calculated one from the Alexandria database"}, "values": {"sites": {"Ag1": {"Vzz_1e21_V_per_m2": -3.86, "asymmetry": 0.33}, "Ag2": {"Vzz_1e21_V_per_m2": -4.02, "asymmetry": 0.82}, "Si": {"Vzz_1e21_V_per_m2": -0.49, "asymmetry": 0.5}, "S1": {"Vzz_1e21_V_per_m2": 6.68, "asymmetry": 0.41, "Vzz_axis": "towards a neighbouring Si", "isotope": "33S", "quadrupole_coupling_size_MHz": 11.2, "highest_NQR_line_MHz": 5.76}, "S2": {"Vzz_1e21_V_per_m2": 8.82, "asymmetry": 0.14, "Vzz_axis": "along c (towards a neighbouring Si)", "isotope": "33S", "quadrupole_coupling_size_MHz": 14.8, "highest_NQR_line_MHz": 7.42}, "S3": {"Vzz_1e21_V_per_m2": 7.26, "asymmetry": 0.05, "Vzz_axis": "towards a neighbouring Si", "isotope": "33S", "quadrupole_coupling_size_MHz": 12.2, "highest_NQR_line_MHz": 6.09}}}, "ground_state": {"method": "r²SCAN", "program": "dft", "energy_above_hull_meV_per_atom": 32, "magnetic_order": "none"}, "notes_on_the_results": {"notes": ["By Löwdin's projections, S1's p orbital along the axis of Vzz holds 1.40 electrons, and the two across it 1.68 each on average; S2's p orbital along the axis of Vzz holds 1.41 electrons, and the two across it 1.70 each on average; S3's p orbital along the axis of Vzz holds 1.40 electrons, and the two across it 1.69 each on average. These counts move charge from anions to cations, so they compare only between sites with like neighbours, and to about 0.03 electron. In our tests such counts followed large changes of a gradient, but not always those of about 10%.", "At Ag1, Ag2 and Si, a coarser mesh of k-points may change the gradient by up to a quarter, or by 0.04 × 10²¹ V/m² where it is small.", "Where the asymmetry is near 1, Vzz's sign and axis say little."]}, "run_times": {"this_property": ["r²SCAN single point with electric field gradients, 2 runs (16 atoms): 22 s (256 k-points) and 34 s (560 k-points) on 16 vCPUs (AMD EPYC).", "r²SCAN single point (16 atoms, 256 k-points): 34 s on 16 vCPUs (AMD EPYC).", "Together these used 24 vCPU-minutes."]}}